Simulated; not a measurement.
{"formula": "BaSr2AlO4F", "space_group": "I4/mcm", "property": "point defect", "of": {"defect": "N on O's site"}, "method": {"name": "r²SCAN supercell at one k-point, searched from several starting structures in PBEsol, relaxed in VASP, given its energies by single points in our DFT code, corrected for its size, and set against HSE06's band edges", "program": "VASP 6.6.1 for the supercells' structures, with our DFT code for their energies, our DFT code for the band edges and the permittivity, and pydefect 0.10.1 for the correction", "known_error": "Twenty-four acceptors' levels were 0.26 eV from measured ones on average, and mostly too deep; formation energies were 0.5 eV off for Schottky and Frenkel pairs, nearly all in halides, and a like calculation of neutral oxygen vacancies was 0.8 eV off. All those tests but the oxygen vacancies' had VASP's energies for the supercells, and not our DFT code's. The cells weren't relaxed again in our DFT code, which would usually change the energies only slightly. A capture's relaxation and emission peak are more sensitive to that."}, "notes": ["Charges from +3 to −1 were calculated, in a supercell of 72 atoms whose images lie 9.8 Å apart. There, at one mean-value k-point, away from Γ, VASP relaxed 14 defect structures with PBEsol, and then, with r²SCAN, the best at each charge that the defect held. A relaxation stops, often at its first step in the second functional, once it is predicted to gain under 4 meV more in the first or 8 meV in the second, and that gain is counted. One that runs out of steps may have up to 50 meV left. The size correction (after Kumagai and Oba) uses a static permittivity of 12.2 to 13.9 by axis.", "The remaining notes are on the crystal's structure and ground state.", "The gap in r²SCAN is typically 20 to 30% too narrow, by our tests."], "caution": "Some of these results are doubtful; see the notes after them.", "structure": {"cell": {"a": 6.901, "c": 11.206}, "sites": [["Ba", "4a", 0, 0, 0.25], ["Sr", "8h", 0.1688, 0.6688, 0], ["Al", "4b", 0, 0.5, 0.25], ["O", "16l", 0.1385, 0.6385, 0.3535], ["F", "4c", 0, 0, 0]], "relaxed_in": "r²SCAN", "starting_structure": "a calculated one from the Materials Cloud three-dimensional crystals database, as copied in the data set Massive Atomic Diversity"}, "values": {"host_band_gap_eV": 6.12, "stable_charges": null, "transition_levels": [{"charges": "+3/+2", "above_valence_band_eV": null, "below_conduction_band_eV": null}, {"charges": "+2/+1", "above_valence_band_eV": null, "below_conduction_band_eV": null}, {"charges": "+1/0", "above_valence_band_eV": null, "below_conduction_band_eV": null}, {"charges": "0/-1", "above_valence_band_eV": 2.63, "below_conduction_band_eV": 3.48}], "formation_energy_with_fermi_level_at_valence_band_top_eV": {"+3": null, "+2": null, "+1": null, "0": 1.66, "-1": 4.29}, "formation_energy_with_fermi_level_in_mid_gap_eV": 1.23, "growth_for_these_energies": {"favours_the_defect": "most", "chemical_potentials_from_elements_at_0_K_eV": {"N": -1.03, "O": -4.7}, "in_equilibrium_with": ["N₂ gas at 1000 K and 1 bar", "solid Ba₃AlO₄F (structure by analogy)", "solid AlN from the Materials Project", "solid BaF₂ from the Materials Project", "solid SrO from the Materials Project"]}, "unpaired_electrons": {"+3": null, "+2": null, "+1": null, "0": 1, "-1": 0}, "capture_of_a_carrier": {"charge_before": 0, "captures": "electron", "zero_phonon_line_eV": 3.48, "relaxation_energy_eV": 1.06, "mean_phonon_energy_meV": 54, "huang_rhys_factor": 19.7, "classical_barrier_to_nonradiative_capture_eV": 1.38, "emission_peak_if_radiative_eV": 2.42, "emission_width_at_300_K_eV": 0.64}}, "ground_state": {"method": "r²SCAN", "program": "our DFT code", "energy_above_hull_meV_per_atom": 0, "magnetic_order": "none"}, "notes_on_the_results": {"notes": ["Aligned by the mean electrostatic potential, HSE06's valence-band top lies 0.78 eV below r²SCAN's, and its conduction-band bottom 0.18 eV above r²SCAN's, whose gap is 5.16 eV with the supercell's settings. Unless it is said below, a deep level stays put while those edges move, so its depth changes by that edge's shift.", "The formation energies and levels are from single points in our DFT code with r²SCAN, at the same k-point, on the structures that VASP relaxed: the perfect cell's and the defect's at charges of +3, +2, +1, 0 and −1. The elements' energies are our DFT code's too, as the chemical potentials are. The structures, the spins, the orbitals that decide which states count and the relaxation that follows a capture are VASP's. So are r²SCAN's own gap and band edges above, and the energy by which the perfect crystal traps a carrier, which therefore compares only roughly with the energies here.", "At a charge of −1, it has 1 Al at 1.82 Å and 3 Sr at 2.44 to 2.67 Å, where O had 1 Al at 1.78 Å and 3 Sr at 2.50 to 2.69 Å. At a charge of 0, with one unpaired electron and 78% of the atoms' spin on one N, it has 1 Al at 1.86 Å and 3 Sr at 2.56 to 2.73 Å, where O had 1 Al at 1.78 Å and 3 Sr at 2.50 to 2.69 Å. At a charge of +1, it has 1 O at 1.60 Å, 1 Al at 1.91 Å and 1 Sr at 2.66 Å, where O had 1 Al at 1.78 Å and 1 Sr at 2.50 Å, and lies 0.7 Å off the site, and one O atom has moved 0.9 Å towards the defect's site. At a charge of +2, with one unpaired electron and 68% of the atoms' spin on one N, it has 1 O at 1.41 Å, where O had 1 Al at 1.78 Å and 1 Sr at 2.50 Å (of which 1 Sr is now 2.79 Å away and 1 Al is now 2.00 Å away), and lies 0.9 Å off the site, and one O atom has moved 0.9 Å towards the defect's site. At a charge of +3, with two unpaired electrons and 85% of the atoms' spin on one N and one O, it has 1 O at 1.29 Å, where O had 1 Al at 1.78 Å and 1 Sr at 2.50 Å (of which 1 Sr is now 2.99 Å away and 1 Al is now 2.10 Å away), and lies 1.0 Å off the site, and one O atom has moved 0.9 Å towards the defect's site.", "At a charge of 0 the defect can capture an electron from the conduction-band bottom, which frees 3.48 eV. The atoms then move, by 2.6 amu^½ Å in mass-weighted distance, and give 1.06 eV to phonons, so the emission peaks at 2.42 eV. Of that relaxation, 0.43 eV is the correction for the cell's size, mostly for the ions' polarisation beyond it. The motion and its forces are only those within the cell. By the forces that set off that motion, the phonons' mean energy is 54 meV, and so the Huang–Rhys factor is 20. That makes the band 0.56 eV wide at half its height in the cold, and 0.64 eV at 300 K. The two states' parabolas cross 1.4 eV up, which is the classical barrier to capture without light. Any error in HSE06's gap passes into these energies. Stiff modes rule the phonons' mean energy, so the Huang–Rhys factor is a lower bound. The electron is taken from its band's edge, though by this method it first traps itself in this crystal, by perhaps 0.17 eV, which would lower the zero-phonon line by as much. In our tests in GaN, this method's emission peaks were 0.15 to 0.9 eV too low.", "At a charge of +3 at least one starting structure didn't settle, or rearranged the whole cell, and is left out.", "F₂, N₂ and O₂ are taken as no richer than at 1000 K and 1 bar, and all else is at 0 K. With the Fermi level near enough to the valence-band top, or less than 1.83 eV below the conduction-band bottom, its energy is below zero, so it would form until it had pushed the Fermi level back.", "By this method, the last hole at a charge of +3 is bound hardly more deeply, if at all, than one that traps itself in the perfect crystal, which gains 0.69 eV with its self-interaction avoided. So it may belong or pass to the host, and that charge may not be stable. The charge +1 came out stable by no more than this method's error, so it may not be stable at all. Each charge's spin was chosen in PBEsol, at a k-point that splits degenerate levels, so a higher one may be the true one. Only the nearest neighbours are listed, so longer bonds may be left out. HSE06 often makes so wide a gap too narrow, by a few tenths of an eV or, in the widest, by over 2 eV, so levels may lie further from one edge or both than is given, and one just inside the true gap may be missed. The edges' error also passes into the formation energies of charged states, and of those with a shallow or localised carrier.", "With two or more holes, this defect may have a lower structure than the search found, since the atoms around it can then bond or move in more ways than were tried. So the values that this is likeliest to change aren't given, and the others are for the structures that were found."]}, "run_times": {"this_property": ["Our DFT code, r²SCAN single point, 7 runs: from 8 s (18 atoms, 32 k-points) to 53 s (72 atoms, 1 k-point, spin-polarised) on 4 vCPUs, summing to 3.7 min.", "Our DFT code, HSE06 single point with band energies (18 atoms, 3×3×3 k-mesh, bands at 2 k-points): 40 s on 16 vCPUs (AMD EPYC).", "Our DFT code, r²SCAN single point with band energies (18 atoms, 75 k-points, bands at 4 k-points): 9 s on 4 vCPUs (AMD EPYC).", "Our DFT code, r²SCAN DFPT Γ-point phonons, permittivity and Born charges with their ground state (18 atoms, 32 k-points, further k-points of its own for the field's response): 32 s on 16 vCPUs (AMD EPYC).", "pydefect, finite-size charge corrections, 18 runs: 2 to 4 s each on 4 vCPUs, summing to 48 s.", "Its runs, timed or not, include those on the perfect crystal, and any on an element, but not those behind its hull of competing phases."]}}